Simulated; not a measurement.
{"formula": "Ba3Pb2(BO3)3Cl", "space_group": "C222_1", "property": "band gap", "method": {"name": "HSE06, without phonons or spin–orbit coupling, but for the values that name the coupling", "program": "dft", "known_error": "In our tests on ten halides of Tl or Pb, HSE06 without spin–orbit coupling missed the measured gap by 0.3 eV on average, either way."}, "notes": ["The change that spin–orbit coupling makes to the gap is from HSE06 made self-consistent with it.", "In our tests on five halides of Tl or Pb, HSE06's gap with the coupling was 0.4 to 1.0 eV narrower than the measured one."], "values": {"band_gap_eV": 4.44, "gap_type": "direct", "valence_top_at": "Γ", "conduction_bottom_at": "Γ", "least_direct_gap_eV": 4.44, "band_gap_with_spin_orbit_eV": 3.92, "gap_type_with_spin_orbit": "indirect, but nearly direct", "least_direct_gap_with_spin_orbit_eV": 3.95}, "structure": {"cell": {"a": 10.508, "b": 14.358, "c": 7.968}, "sites": [["Ba", "4a", 0.2347, 0, 0], ["Ba", "4b", 0, 0.3484, 0.25], ["Ba", "4b", 0, 0.6437, 0.25], ["Pb", "8c", 0.1468, 0.1206, 0.4227], ["B", "4a", 0.6241, 0, 0], ["B", "8c", 0.2093, 0.2166, 0.0429], ["O", "4a", 0.493, 0, 0], ["O", "8c", 0.1331, 0.1623, 0.1448], ["O", "8c", 0.163, 0.3016, 0.9888], ["O", "8c", 0.1714, 0.3129, 0.4953], ["O", "8c", 0.1883, 0.4917, 0.8482], ["Cl", "4b", 0, 0.9421, 0.25]], "relaxed_in": "r²SCAN", "starting_structure": "a measured one from the Crystallography Open Database"}, "ground_state": {"method": "r²SCAN", "program": "dft", "energy_above_hull_meV_per_atom": 0, "band_gap_eV": 3.85, "band_gap_with_spin_orbit_eV": 3.31, "magnetic_order": "none"}, "run_times": {"this_property": ["HSE06 single point with band energies (36 atoms, 3×3×3 k-mesh, bands at 5 k-points): 88 s on 32 vCPUs (AMD EPYC).", "HSE06 single point with band energies (36 atoms, 8 k-points, bands at 1 k-point): 84 s on 16 vCPUs (AMD EPYC).", "HSE06+SOC single point with band energies (36 atoms, 8 k-points, bands at 1 k-point): 4.2 min on 32 vCPUs (AMD EPYC).", "Together these used 3.4 vCPU-hours."]}}